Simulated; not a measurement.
{"formula": "AgCd2GaSe4", "space_group": "I-42m", "property": "point defect", "of": {"defect": "Tm on Cd's site"}, "method": {"name": "HSE06 supercell at one k-point, with the atoms held where r²SCAN+rVV10 left them after a search in PBEsol, and corrected for its size, with the 4f electrons of Tm held in the core, as many as Tm³⁺ has", "program": "VASP 6.6.1, with our DFT code for the band gap and the permittivities, and pydefect 0.10.1 for the correction", "known_error": "This sort of defect wasn't checked systematically, but donors' levels deeper than 0.1 eV were 0.3 eV from measured ones on average, and anion vacancies' 0.5 eV; any level at which the 4f shell of Tm gains or loses an electron is missing, and so is any charge that needs one."}, "notes": ["Charges from +1 to −1 were calculated, in a supercell of 48 atoms whose images lie 11.2 Å apart. There, at one mean-value k-point, away from Γ, VASP relaxed eight defect structures with PBEsol, and then, with r²SCAN+rVV10, the best at each charge that the defect held. A relaxation stops, often at its first step in the second functional, once it is predicted to gain under 4 meV more in the first or 8 meV in the second, and that gain is counted. One that runs out of steps may have up to 50 meV left. The size correction (after Kumagai and Oba) uses a static permittivity of 10.1 to 10.2 by axis.", "Only the nearest neighbours are listed, so longer bonds may be left out.", "A shallow level's depth isn't the hybrid's own, since the model takes its mass and permittivity from the study in r²SCAN.", "The remaining notes are on the crystal's structure and ground state.", "r²SCAN+rVV10 puts Cu's and Ag's filled d levels too high, so such a compound's gap is typically 0.6 to 1.1 eV too narrow, and can close."], "caution": "Some of these results are doubtful; see the notes after them.", "values": {"host_band_gap_eV": 1.44, "stable_charges": [1, 0], "transition_levels": [{"charges": "+1/0", "above_valence_band_eV": 1.43, "below_conduction_band_eV": 0.01, "kind": "shallow donor"}]}, "structure": {"cell": {"a": 6.053, "c": 11.533}, "sites": [["Ag", "2a", 0, 0, 0], ["Cd", "4d", 0, 0.5, 0.25], ["Ga", "2b", 0, 0, 0.5], ["Se", "8i", 0.2334, 0.2334, 0.383]], "relaxed_in": "r²SCAN+rVV10", "starting_structure": "a calculated one from the Alexandria database"}, "ground_state": {"method": "r²SCAN+rVV10", "program": "our DFT code", "energy_above_hull_meV_per_atom": 2, "magnetic_order": "none"}, "notes_on_the_results": {"notes": ["VASP then ran HSE06 on two of the defect's structures and on the perfect cell, with the atoms held. Those are the states that were stable in r²SCAN or might become so, and the hybrid hasn't tested any other charge. The valence-band top is the perfect cell's highest level, moved by r²SCAN's step from its k-point to the true top, and the gap of 1.4 eV is HSE06's by our DFT code.", "As the Fermi level rises through the gap, the defect's charge goes from +1 to 0. (+1/0) is shallow: no deeper state of its electron was found, and a hydrogen-like model with a calculated band mass of 0.11 free-electron masses binds it by roughly 0.015 eV. No negative state was found to be stable in the gap.", "Counting from the valence-band top, the study from r²SCAN+rVV10's energies, in the same gap, has (+1/0) shallow, about 0.015 eV from the conduction-band bottom by a hydrogen-like model.", "At a charge of +1, it has 4 Se at 2.69 Å, where Cd had 4 Se at 2.64 Å.", "In HSE06 some of the charge is in a band at a charge of 0, so that state is left out.", "The 4f electrons of Tm are held in the core, so any band edge, level or trapping that they would bring is left out. At a charge of −1 the extra electrons spread widely from each of the search's usual starting structures that settled in PBEsol, whose conduction band lies too low. So two distorted starting structures were relaxed again at a k-point where that band lies 0.64 eV higher. The lowest structure that kept those electrons localised was relaxed in r²SCAN+rVV10 at the usual k-point, and kept them there too.", "These further numbers aren't settled. A state at a charge of 0 isn't counted, since some of the charge is in a band. If it is counted, then by HSE06's own states, at +1 and 0, (+1/0) lies 0.83 eV inside the conduction band. The energy of so spread an electron depends on the cell. At its one k-point, the perfect crystal's lowest empty level lies 1.11 eV above the conduction-band bottom, and the electron gains up to 0.10 eV by exchange with itself."]}, "run_times": {"this_property": ["Our DFT code, r²SCAN single point, 2 runs (8 atoms): 9 s (75 k-points) and 14 s (200 k-points) on 4 vCPUs (AMD EPYC).", "Our DFT code, r²SCAN single point with band energies, 3 runs (8 atoms, 5×5×5 k-mesh): from 10 s (bands at 3 k-points) to 25 s (bands at 70 k-points) on 4 vCPUs (AMD EPYC), summing to 47 s.", "Our DFT code, HSE06 single point with band energies (8 atoms, 75 k-points, bands at 1 k-point): 47 s on 16 vCPUs (AMD EPYC).", "Our DFT code, r²SCAN DFPT Γ-point phonons, permittivity and Born charges with their ground state (8 atoms, 5×5×5 k-mesh, further k-points of its own for the field's response): 67 s on 16 vCPUs (AMD EPYC).", "pydefect, finite-size charge corrections, 10 runs: 2 to 3 s each on 4 vCPUs (AMD EPYC), summing to 24 s.", "Its runs, timed or not, include those on the perfect crystal, and the semilocal search for the defect's structures."]}}